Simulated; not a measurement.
{"material": "Ir(001) on NaTaO₃(120) (orthorhombic perovskite structure)", "family": "metal films on oxides and halides", "design": {"metal": "Ir(001)", "substrate": "NaTaO3(120)"}, "interface": "Ir(001) on NaTaO₃(120) (orthorhombic perovskite structure)", "metal_structure": "fcc", "model": "A clean film on a clean face, at 0 K. It is strained to a common cell with at least six of its atoms to a layer, and never to a smaller one or a multiple of that, even where the two lattices match, so it usually meets the face at many different sites. The work of adhesion is the work to part them, or twice the metal's surface energy if that is less. The contact angle follows from it by the Young–Dupré equation.", "method": "r²SCAN+rVV10 with PAW at 450 eV, in the DFT code. The learned potential PET-MAD searched for the face's reconstruction and the film's placing, and DFT relaxed the lowest that it found, with the ceramic's lower half held and the film's outer layers rigid. There is no dipole correction. Each material's crystal and surface energy, and an insulator's band edges, were calculated once beforehand, and aren't among this design's timed runs.", "check_against_measurements": {"summary": "The work of adhesion was compared with published wetting, mostly read at second hand (Harding 1970, Ogino 1973, Li 1992, Gladkikh 2015, and others). Nearly all is of liquid drops, whose works were divided by 0.78, the median ratio of the liquids' measured tensions to the calculated surface energies. On 46 pairs, changes were 0.73 J/m² off, against 0.84 for predicting none, but changes of substrate alone were no better than predicting none, and Fe, Co and Ni on silica came out about 1 J/m² too low. So the least change is supported only for a change of metal. A single contact angle, fitted to all pairs, does better, at 0.60. Pairs that reacted in the laboratory were left out, though some are allowed here, such as Ti on MgO. The angle was not scored, and the height and the barrier are unchecked. Three pairs that were found later, on Y₂O₃ and BaTiO₃, were missed by 0.4 to 0.6 J/m², and leave those figures nearly as they are. Only 16 of the listed crystals were compared, so the rest are unchecked, as are films of Sb, Bi and compounds.", "properties": {"work of adhesion": {"bar": "missed, with an error in a change of 0.73 J/m² where at most 0.45 was allowed, and 73% of signs right where 80% were needed", "least_change_taken_as_resolved": "0.8 J/m²"}}, "failed": {"a work of adhesion's change between two substrates": "an error in a change of 0.68 J/m², against a bar of 0.45 and 0.60 for predicting no change"}}, "warnings": ["A barrier below about 1 eV may be no barrier at all, since r²SCAN's Fermi level stops near its own conduction edge, which lies up to 0.8 eV below HSE06's.", "There is no Hubbard U, and no spin unless the metal is a magnet, so electrons that pass to the oxide's cations are poorly described."], "work_of_adhesion_J_per_m2": 1.32, "work_to_part_J_per_m2": 1.32, "work_to_part_before_sides_relax_J_per_m2": 2.63, "work_to_part_by_PET_MAD_J_per_m2": 0.64, "given_back_as_sides_relax_J_per_m2": {"film": 0.12, "ceramic": 1.2}, "contact_angle_degrees": 129, "metal_surface_energy_J_per_m2": 3.55, "ceramic_surface_energy_mean_of_both_faces_J_per_m2": 1.39, "first_layer_above_highest_ceramic_atom_angstrom": 1.46, "first_layer_to_nearest_ceramic_atom": {"Ir–O": {"least_angstrom": 2.05, "mean_angstrom": 2.55, "film_atoms": 10, "film_atoms_near_the_least": 6, "near_means_within_angstrom": 0.35}, "Ir–Na": {"least_angstrom": 2.75, "mean_angstrom": 3.54, "film_atoms": 10, "film_atoms_near_the_least": 3, "near_means_within_angstrom": 0.35}, "Ir–Ta": {"least_angstrom": 2.56, "mean_angstrom": 3.43, "film_atoms": 10, "film_atoms_near_the_least": 3, "near_means_within_angstrom": 0.35}}, "in_the_top_angstrom_of_a_cell_of_the_bare_face": "2 O and 2 Na", "area_angstrom2": 73.1, "film_principal_strains": [0.0023, -0.0073], "angle_as_laid_between_film_shortest_in_plane_bond_and_face_shortest_repeat_degrees": 0.0, "k_mesh": [5, 2, 1], "electron_barrier_with_HSE06_edges_eV": 0.57, "ceramic_HSE06_gap_on_its_mesh_eV": 4.28, "barrier_range_over_the_middle_atoms_eV": 0.68, "barrier_definition": "The bulk's HSE06 conduction edge, lined up on the electrostatic potential at the slab's middle atoms, less the slab's r²SCAN+rVV10 Fermi level. The range is the span of those atoms' line-ups. That span is between single sites of a thin, relaxed slab, and isn't the mean's error. In 173 test designs the innermost atoms alone moved the mean by at most about 0.25 eV.", "bulk_HSE06_and_r2SCAN_edges_seconds_on_16_CPUs": 293, "crystals": ["NaTaO₃ is indexed in Pnma, with a = 5.504 Å, b = 7.742 Å, c = 5.435 Å, as DFT relaxed it. It started from the Crystallography Open Database's entry 2310716, which PET-MAD relaxed first."], "structure_relaxed_by_PET_MAD": {"cell_angstrom": [[0.0, 5.435, 0.0], [-13.458, 0.0, 0.0], [0.0, 0.0, 28.207]], "elements": ["O", "O", "Na", "O", "Ta", "Ta", "O", "Na", "O", "O", "O", "O", "Na", "O", "Ta", "Ta", "O", "Na", "O", "O", "O", "O", "Na", "O", "Ta", "Ta", "O", "Na", "O", "O", "O", "O", "Na", "O", "Ta", "Ta", "O", "Na", "O", "O", "O", "O", "Na", "O", "Ta", "Ta", "O", "Na", "O", "O", "O", "O", "Na", "O", "Ta", "Ta", "O", "Na", "O", "O", "Ir", "Ir", "Ir", "Ir", "Ir", "Ir", "Ir", "Ir", "Ir", "Ir", "Ir", "Ir", "Ir", "Ir", "Ir", "Ir", "Ir", "Ir", "Ir", "Ir", "Ir", "Ir", "Ir", "Ir", "Ir", "Ir", "Ir", "Ir", "Ir", "Ir", "Ir", "Ir", "Ir", "Ir", "Ir", "Ir", "Ir", "Ir", "Ir", "Ir"], "positions_angstrom": [[-0.742, 2.778, 5.554], [-7.505, 2.394, 5.5], [-2.934, 2.764, 6.199], [-9.87, 4.863, 6.743], [-6.6, 2.755, 6.979], [-13.196, 2.761, 7.012], [-3.122, 0.544, 6.775], [-9.676, 2.643, 6.118], [-5.266, 4.085, 6.868], [-11.685, 1.618, 7.057], [-12.685, 4.512, 7.476], [-5.806, 1.216, 7.7], [-1.227, 0.015, 8.257], [-7.878, 3.179, 8.258], [-4.254, 5.406, 8.034], [-10.954, 5.404, 8.044], [-0.876, 2.278, 8.396], [-7.748, 0.028, 8.475], [-3.192, 3.898, 8.657], [-9.702, 1.158, 8.953], [-10.445, 3.878, 9.247], [-3.39, 1.219, 9.373], [-12.334, 2.703, 10.043], [-5.603, 4.974, 9.793], [-2.276, 2.718, 9.986], [-9.039, 2.717, 9.982], [-12.241, 0.422, 9.888], [-5.39, 2.648, 10.107], [-1.087, 4.294, 10.298], [-7.465, 1.576, 10.545], [-8.151, 4.303, 10.817], [-1.137, 1.555, 11.05], [-10.202, 5.394, 11.349], [-3.426, 3.14, 11.404], [-13.358, 0.015, 11.32], [-6.623, 5.416, 11.338], [-10.016, 2.336, 11.535], [-3.265, 5.452, 11.384], [-12.213, 4.002, 12.051], [-5.222, 1.15, 12.211], [-5.93, 3.853, 12.415], [-12.368, 1.266, 12.543], [-7.951, 2.744, 13.012], [-1.073, 4.989, 13.024], [-11.269, 2.681, 13.248], [-4.514, 2.735, 13.15], [-7.677, 0.44, 13.188], [-0.823, 2.732, 13.15], [-9.925, 4.15, 13.639], [-2.785, 1.725, 13.654], [-3.646, 4.437, 13.778], [-10.032, 1.477, 14.109], [-5.714, 5.414, 14.378], [-12.358, 2.982, 14.736], [-8.911, -0.015, 14.584], [-2.261, 0.105, 14.385], [-5.122, 2.479, 14.869], [-12.232, -0.132, 14.333], [-7.528, 4.186, 15.384], [-0.659, 0.322, 15.53], [-18.19, 5.591, 17.073], [-15.616, 5.623, 16.97], [-12.733, 5.64, 17.038], [-10.131, 5.612, 17.004], [-20.88, 5.689, 16.89], [-18.186, 8.312, 16.878], [-15.509, 8.352, 17.002], [-12.795, 8.359, 16.891], [-10.116, 8.354, 17.047], [-20.938, 8.28, 16.93], [-19.576, 6.97, 18.812], [-16.854, 6.988, 18.871], [-14.141, 7.018, 18.85], [-11.481, 7.003, 18.882], [-8.757, 6.979, 18.851], [-19.537, 4.224, 18.857], [-16.858, 4.225, 18.84], [-14.145, 4.249, 18.856], [-11.487, 4.265, 18.872], [-8.774, 4.259, 18.886], [-18.193, 5.619, 20.79], [-15.502, 5.619, 20.79], [-12.81, 5.619, 20.79], [-10.119, 5.619, 20.79], [-20.885, 5.619, 20.79], [-18.193, 8.336, 20.79], [-15.502, 8.336, 20.79], [-12.81, 8.336, 20.79], [-10.119, 8.336, 20.79], [-20.885, 8.336, 20.79], [-19.539, 6.977, 22.707], [-16.848, 6.977, 22.707], [-14.156, 6.977, 22.707], [-11.464, 6.977, 22.707], [-8.773, 6.977, 22.707], [-19.539, 4.26, 22.707], [-16.848, 4.26, 22.707], [-14.156, 4.26, 22.707], [-11.464, 4.26, 22.707], [-8.773, 4.26, 22.707]]}, "structure_relaxed_by_DFT": {"cell_angstrom": [[0.0, 5.435, 0.0], [-13.458, 0.0, 0.0], [0.0, 0.0, 28.207]], "elements": ["O", "O", "Na", "O", "Ta", "Ta", "O", "Na", "O", "O", "O", "O", "Na", "O", "Ta", "Ta", "O", "Na", "O", "O", "O", "O", "Na", "O", "Ta", "Ta", "O", "Na", "O", "O", "O", "O", "Na", "O", "Ta", "Ta", "O", "Na", "O", "O", "O", "O", "Na", "O", "Ta", "Ta", "O", "Na", "O", "O", "O", "O", "Na", "O", "Ta", "Ta", "O", "Na", "O", "O", "Ir", "Ir", "Ir", "Ir", "Ir", "Ir", "Ir", "Ir", "Ir", "Ir", "Ir", "Ir", "Ir", "Ir", "Ir", "Ir", "Ir", "Ir", "Ir", "Ir", "Ir", "Ir", "Ir", "Ir", "Ir", "Ir", "Ir", "Ir", "Ir", "Ir", "Ir", "Ir", "Ir", "Ir", "Ir", "Ir", "Ir", "Ir", "Ir", "Ir"], "positions_angstrom": [[-0.742, 2.778, 5.554], [-7.505, 2.394, 5.5], [-2.934, 2.764, 6.199], [-9.87, 4.863, 6.743], [-6.6, 2.755, 6.979], [-13.196, 2.761, 7.012], [-3.122, 0.544, 6.775], [-9.676, 2.643, 6.118], [-5.266, 4.085, 6.868], [-11.685, 1.618, 7.057], [-12.685, 4.512, 7.476], [-5.806, 1.216, 7.7], [-1.227, 0.015, 8.257], [-7.878, 3.179, 8.258], [-4.254, 5.406, 8.034], [-10.954, 5.404, 8.044], [-0.876, 2.278, 8.396], [-7.748, 0.028, 8.475], [-3.192, 3.898, 8.657], [-9.702, 1.158, 8.953], [-10.445, 3.878, 9.247], [-3.39, 1.219, 9.373], [-12.334, 2.703, 10.043], [-5.603, 4.974, 9.793], [-2.276, 2.718, 9.986], [-9.039, 2.717, 9.982], [-12.241, 0.422, 9.888], [-5.39, 2.648, 10.107], [-1.087, 4.294, 10.298], [-7.465, 1.576, 10.545], [-8.168, 4.308, 10.795], [-1.124, 1.566, 11.048], [-10.216, 5.391, 11.334], [-3.432, 3.149, 11.38], [-13.359, 0.002, 11.325], [-6.633, 5.414, 11.346], [-10.024, 2.33, 11.518], [-3.267, 5.452, 11.404], [-12.236, 3.966, 12.009], [-5.212, 1.131, 12.19], [-5.943, 3.826, 12.376], [-12.321, 1.228, 12.54], [-7.944, 2.748, 13.077], [-1.064, 4.989, 13.001], [-11.255, 2.676, 13.224], [-4.51, 2.729, 13.127], [-7.674, 0.423, 13.151], [-0.814, 2.711, 13.177], [-10.018, 4.263, 13.57], [-2.805, 1.708, 13.623], [-3.649, 4.438, 13.717], [-9.923, 1.609, 14.1], [-5.724, 5.362, 14.344], [-12.366, 2.958, 14.699], [-8.941, -0.001, 14.567], [-2.271, 0.092, 14.372], [-5.126, 2.525, 14.838], [-12.249, -0.18, 14.287], [-7.54, 4.182, 15.296], [-0.63, 0.373, 15.45], [-18.192, 5.608, 17.002], [-15.586, 5.638, 16.926], [-12.714, 5.648, 16.964], [-10.125, 5.612, 16.945], [-20.87, 5.684, 16.859], [-18.187, 8.322, 16.835], [-15.516, 8.371, 16.944], [-12.8, 8.375, 16.819], [-10.119, 8.347, 16.969], [-20.93, 8.279, 16.866], [-19.558, 6.988, 18.744], [-16.858, 7.0, 18.79], [-14.14, 7.025, 18.764], [-11.478, 7.007, 18.804], [-8.764, 6.993, 18.771], [-19.527, 4.242, 18.783], [-16.854, 4.24, 18.767], [-14.143, 4.242, 18.775], [-11.487, 4.25, 18.792], [-8.777, 4.256, 18.793], [-18.192, 5.623, 20.713], [-15.5, 5.623, 20.713], [-12.809, 5.623, 20.713], [-10.117, 5.623, 20.713], [-20.884, 5.623, 20.713], [-18.192, 8.341, 20.713], [-15.5, 8.341, 20.713], [-12.809, 8.341, 20.713], [-10.117, 8.341, 20.713], [-20.884, 8.341, 20.713], [-19.538, 6.982, 22.63], [-16.846, 6.982, 22.63], [-14.155, 6.982, 22.63], [-11.463, 6.982, 22.63], [-8.772, 6.982, 22.63], [-19.538, 4.265, 22.63], [-16.846, 4.265, 22.63], [-14.155, 4.265, 22.63], [-11.463, 4.265, 22.63], [-8.772, 4.265, 22.63]]}, "run_times": ["search of a film's placings with PET-MAD (100 atoms): 129 s on 16 vCPUs (AMD EPYC).", "r²SCAN+rVV10 relaxation of a slab, 5 runs (40 to 100 atoms): 30 to 446 s each on 16 vCPUs (AMD EPYC, Intel Xeon).", "r²SCAN+rVV10 levels of a slab (100 atoms): 85 s on 16 vCPUs (Intel Xeon)."]}